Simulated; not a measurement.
{"formula": "Na3LiTcO5", "space_group": "P-1", "property": "relaxed structure and formation energy", "method": {"name": "r²SCAN", "program": "dft", "known_error": "On oxides and halides in our tests, it missed measured formation enthalpies by 0.07 eV per atom and volumes by 1% on average. Its competing phases and elements may have used any of our builds. Put on one zero, their energies agreed within 0.13 meV per atom in nine of ten, but about one magnetic run in fifty ended in another state."}, "notes": ["A learned potential took the relaxation's first steps, and DFT finished it. No distortion of lower symmetry was looked for, except any that an order of spins or orbitals brings, so the crystal may be unstable against one.", "The hull is built from a list of measured and predicted phases of these elements, in the same method. Most of those were relaxed by a learned potential and then loosely by DFT, which in a few left the potential's cell as it was.", "In our tests the cohesive energies of 22 transition metals missed by 0.4 eV per atom on average, and a compound carries its elements' errors in proportion.", "The density takes Tc's mass number as 98.", "A label such as Na1 counts that element's sites, in the structure's order.", "The formation energy is relative to bcc Na, bcc Li, hcp Tc and O₂ molecules.", "Our list of phases has no other structure of this formula, so none was compared.", "Technetium has no stable isotope, so this crystal is radioactive.", "Its gap is called direct or indirect in the zone of the magnetic cell, which is twice as large as the crystal's primitive cell and folds its bands.", "r²SCAN can choose the wrong magnetic order, or give one to a crystal that really has none."], "caution": "Some of these results are doubtful; see the notes after them.", "values": {"formation_energy_eV_per_atom": -1.828, "energy_above_hull_meV_per_atom": 1, "cohesive_energy_eV_per_atom": 4.35, "band_gap_eV": 0.46, "gap_is_direct": false, "least_direct_gap_eV": 0.5, "density_g_per_cm3": 3.8, "volume_Å3_per_atom": 11.11, "magnetic_order": "antiferromagnetic", "kind_of_order_is_decided_in_this_method": true, "net_moment_μB_per_formula_unit": 0.0, "dimensions_of_bonding": 3, "is_polar": false, "nearest_neighbours_Å": {"Tc–O": 1.84, "Li–O": 1.99, "Na–O": 2.23}, "neighbours": {"Na1": "6 O at 2.31 to 2.36 Å [NaO₆ octahedron, angles 71 to 102°]", "Na2 and Na3": "6 O at 2.23 to 2.56 Å", "Li": "5 O at 1.99 to 2.21 Å [distorted LiO₅ square pyramid]", "Tc": "6 O at 1.84 to 2.18 Å [TcO₆ octahedron, uneven bonds, angles 79 to 95°]", "O1 and O2": "1 Tc at 1.85 to 1.91 Å, 1 Li at 2.07 to 2.12 Å and 4 Na at 2.31 to 2.56 Å", "O3": "1 Tc at 1.85 Å, 2 Li at 1.99 and 2.21 Å and 3 Na (2 at 2.36 and 1 at 2.50 Å)", "O4": "1 Li at 2.03 Å, 2 Tc at 2.05 and 2.18 Å and 3 Na (1 at 2.33, 1 at 2.34 and 1 at 2.50 Å)", "O5": "1 Tc at 1.84 Å and 4 Na at 2.23 to 2.32 Å"}, "shortest_distances_of_other_pairs_Å": {"Li–Li": 2.84, "Li–Tc": 2.96, "Na–Na": 2.96, "Na–Li": 2.97, "Na–Tc": 3.16, "Tc–Tc": 3.27}, "lowest_mixture_of_other_formulas": [{"formula": "Na4TcO5", "space_group": "P-1", "share_of_atoms": 0.75, "formation_energy_eV_per_atom": -1.772, "structure_is_by_analogy": true}, {"formula": "Li5TcO6", "space_group": "C2/m", "share_of_atoms": 0.15, "formation_energy_eV_per_atom": -1.986, "structure_is_by_analogy": true}, {"formula": "Li3TcO4", "space_group": "Pmmn", "share_of_atoms": 0.1, "formation_energy_eV_per_atom": -2.018, "structure_is_from": "OQMD"}], "energy_above_that_mixture_meV_per_atom": 1}, "structure": {"cell": {"a": 5.608, "b": 5.982, "c": 7.349, "alpha": 77.5, "beta": 72.3, "gamma": 72.71}, "sites": [["Na", "2i", 0.0199, 0.2477, 0.4986], ["Na", "2i", 0.1781, 0.0534, 0.106], ["Na", "2i", 0.2029, 0.5487, 0.1099], ["Li", "2i", 0.3926, 0.8542, 0.6661], ["Tc", "2i", 0.4006, 0.3407, 0.7047], ["O", "2i", 0.1537, 0.1544, 0.7813], ["O", "2i", 0.1517, 0.6152, 0.7658], ["O", "2i", 0.3457, 0.9091, 0.4007], ["O", "2i", 0.3474, 0.4475, 0.4139], ["O", "2i", 0.4808, 0.2679, 0.9388]], "relaxed_in": "r²SCAN", "before_relaxation": {"source": "a guess, made by putting other elements into another crystal's structure, and relaxing or resizing it with learned potentials", "space_group": "P-1", "cell": {"a": 5.591, "b": 5.956, "c": 7.432, "alpha": 76.5, "beta": 71.67, "gamma": 73.35}, "sites": [["Na", "2i", 0.0147, 0.248, 0.4932], ["Na", "2i", 0.1808, 0.0543, 0.1114], ["Na", "2i", 0.1996, 0.5511, 0.0965], ["Li", "2i", 0.3913, 0.8568, 0.656], ["Tc", "2i", 0.3972, 0.3396, 0.7027], ["O", "2i", 0.1477, 0.1609, 0.7749], ["O", "2i", 0.1495, 0.6195, 0.7741], ["O", "2i", 0.3448, 0.9229, 0.3916], ["O", "2i", 0.3512, 0.4478, 0.4287], ["O", "2i", 0.488, 0.2722, 0.9278]]}}, "notes_on_the_results": {"notes": ["Through its 6 O, Na1 shares edges with 6 Na, 3 Li and 3 Tc, and corners with 2 Na (Na–O–Na 162 to 165°), 2 Li and 2 Tc. Through its 6 O, Na2 shares edges with 7 Na, 1 Li and 2 Tc, and corners with 3 Na (Na–O–Na 153 to 165°), 3 Li and 2 Tc. Through its 6 O, Na3 shares edges with 7 Na and 3 Tc, and corners with 3 Na (Na–O–Na 153 to 162°), 4 Li and 1 Tc. Through its 5 O, Li shares edges with 4 Na, 1 Li and 3 Tc, and corners with 9 Na. Through its 6 O, Tc shares edges with 8 Na, 3 Li and 1 Tc, and corners with 5 Na.", "Against the structure on which the magnetic orders were first compared, the lowest one's relaxation shifts atoms by up to 0.09 Å.", "Without a U, the gap in r²SCAN of a compound with moments on an open d shell can be several times too narrow."]}, "run_times": {"relaxation_and_ground_state": ["The learned potential PET-MAD, first guess at the structure, which DFT may not use (20 atoms): 12 s on 4 vCPUs (Intel Xeon).", "r²SCAN single point, 29 runs: from 7 s (20 atoms, 80 k-points, light settings) to 1.9 min (40 atoms, 112 k-points, spin-polarised) on 16 vCPUs, summing to 16 min.", "r²SCAN relaxation, 5 runs (spin-polarised): from 57 s (40 atoms, 40 k-points, 9 steps) to 2.0 min (40 atoms, 48 k-points, 9 steps) on 16 vCPUs (Intel Xeon), summing to 6.9 min.", "r²SCAN single point with band energies, 2 runs (40 atoms, 112 k-points, spin-polarised): 1.9 min (bands at 45 k-points) and 2.2 min (bands at 186 k-points) on 16 vCPUs (Intel Xeon).", "Together these used 7.2 vCPU-hours."]}}